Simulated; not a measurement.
{"formula": "Co2Ge3S3", "space_group": "R-3", "property": "point defect", "of": {"defect": "Co vacancy", "site": ["Co", "18f", 0.0004, 0.4981, 0.7563]}, "method": {"name": "r²SCAN supercell at one k-point, searched from several starting structures in PBEsol, corrected for its size, and set against HSE06's band edges", "program": "VASP 6.6.1, with our DFT code for the band edges and the permittivity, and pydefect 0.10.1 for the correction", "known_error": "This sort of defect wasn't checked systematically, but donors' levels deeper than 0.1 eV were 0.4 eV from measured ones on average, and anion vacancies' 0.6 eV; formation energies were 0.5 eV off for Schottky and Frenkel pairs, nearly all in halides, and a like calculation of neutral oxygen vacancies was 0.8 eV off."}, "caution": "Some of these results are doubtful; see the notes after them.", "structure": {"cell": {"a": 11.304, "c": 13.877}, "sites": [["Co", "6c", 0, 0, 0.2447], ["Co", "18f", 0.0004, 0.4981, 0.7563], ["Ge", "18f", 0.0109, 0.8376, 0.3396], ["Ge", "18f", 0.0602, 0.4557, 0.6057], ["S", "18f", 0.0189, 0.8381, 0.8345], ["S", "18f", 0.0538, 0.4529, 0.1002]], "relaxed_in": "r²SCAN", "starting_structure": "a calculated one from the Materials Project"}, "values": {"host_band_gap_eV": 1.19, "stable_charges": [0, -1], "further_charges_may_be_stable": true, "transition_levels": [{"charges": "0/-1", "above_valence_band_eV": 0.29, "below_conduction_band_eV": 0.9}], "formation_energy_with_fermi_level_at_valence_band_top_eV": {"+1": 2.61, "0": 2.34, "-1": 2.63}, "formation_energy_with_fermi_level_in_mid_gap_eV": 2.04, "growth_for_these_energies": {"favours_the_defect": "most", "chemical_potentials_from_elements_at_0_K_eV": {"Co": -0.76}, "in_equilibrium_with": ["elemental Ge", "solid GeS₂ from the Materials Project"]}, "opposite_growth": {"chemical_potentials_from_elements_at_0_K_eV": {"Co": -0.09}, "in_equilibrium_with": ["solid CoGe (structure by analogy)", "solid CoS from our own calculations"], "adds_to_formation_energy_eV": 0.67}, "unpaired_electrons": {"0": 1, "-1": null}}, "ground_state": {"method": "r²SCAN", "program": "our DFT code", "energy_above_hull_meV_per_atom": 0, "magnetic_order": "none"}, "notes_on_the_results": {"notes": ["Charges from +3 to −3 were calculated, in a supercell of 64 atoms whose images lie 11.3 Å apart. There, at one mean-value k-point, away from Γ, VASP relaxed 21 defect structures with PBEsol, and then, with r²SCAN, the best at each charge that the defect held. A relaxation stops, often at its first step in the second functional, once it is predicted to gain under 4 meV more in the first or 8 meV in the second, and that gain is counted. One that runs out of steps may have up to 50 meV left. The size correction (after Kumagai and Oba) uses a static permittivity of 22. Of two sites it is on the one that is lowest at a charge of +1, by 0.25 eV in PBEsol. Its other charges were started only there, and on another site its levels may differ.", "Aligned by the mean electrostatic potential, HSE06's valence-band top lies 0.14 eV below r²SCAN's, and its conduction-band bottom 0.33 eV above r²SCAN's, whose gap is 0.72 eV with the supercell's settings. Unless it is said below, a deep level stays put while those edges move, so its depth changes by that edge's shift.", "No positive state was found to be stable in the gap (though the crossing (+1/0) lies only 0.27 eV inside the valence band). It isn't clear whether one of its orbitals shifts with a band edge from r²SCAN to HSE06, which leaves its level (−1/−3) unsettled.", "At a charge of 0, with one unpaired electron and 39% of the atoms' spin on one Co and one Ge, its 3 nearest S (at first 2.23 to 2.27 Å away) move about 0.05 Å outwards, and its 3 nearest Ge (at first 2.30 Å away) move by under 0.05 Å on average. At a charge of −1, its 3 nearest S (at first 2.23 to 2.27 Å away) move about 0.1 Å outwards, and its 3 nearest Ge (at first 2.30 Å away) move by up to 0.2 Å inwards. At a charge of −3, its 3 nearest S (at first 2.23 to 2.27 Å away) move about 0.1 Å outwards, and its 3 nearest Ge (at first 2.30 Å away) move about 0.15 Å inwards.", "At a charge of −2 the defect can capture an electron from the conduction-band bottom, which frees 0.66 eV. Its luminescence isn't settled, since its level (−2/−3) turns on whether one of its orbitals moves with a band edge, which is in doubt, so these numbers are only for information. The atoms then move, by 2.6 amu^½ Å in mass-weighted distance, and give 0.16 eV to phonons, so the emission peaks at 0.50 eV. By the forces that set off that motion, the phonons' mean energy is 17 meV, and so the Huang–Rhys factor is 9.1. That makes the band 0.12 eV wide at half its height in the cold, and 0.21 eV at 300 K. The two states' parabolas cross 0.41 eV up, which is the classical barrier to capture without light. Any error in HSE06's gap passes into these energies. This capture is at the level (−2/−3), 0.53 eV above the valence-band top and 0.66 eV below the conduction-band bottom. That isn't among the levels above, since the state at a charge of −2 misses being stable by 0.25 eV where it comes nearest. In that state, with one unpaired electron and 54% of the atoms' spin on three Co, its 3 nearest S (at first 2.23 to 2.27 Å away) move about 0.1 Å outwards, and its 3 nearest Ge (at first 2.30 Å away) move about 0.1 Å inwards.", "The spin isn't settled, since with two unpaired electrons the charge of −1 lies only about 0.15 eV higher than with none. This method has missed carriers that trap themselves on low-spin Co in its oxides, so it may miss one on Co here, and a level near a band edge may in truth be deeper.", "The energy at a charge of −3 turns on whether one of its orbitals shifts with a band edge from r²SCAN to HSE06, so neither that nor its levels are settled. The charge −2 misses being stable by 0.25 eV. But its electron is taken to move with the conduction-band bottom from r²SCAN to HSE06, which adds 0.33 eV, while those at −3 aren't, in much the same structure. So it may be stable, and its energy and levels aren't settled. Two or more of the vacancy's holes can bond the anions around it in many ways, and the search began from few of those. In our tests on cations' vacancies a wider one lowered some states by over 1 eV, and changed the stable charges of 25 of 38, mostly by adding a positive one low in the gap. So at the charges that hold that many holes the energy may be too high, and a stable charge or a level may be missing or wrong. The charge +1 would be stable if its energy weren't taken to move with the valence-band top from r²SCAN to HSE06. In our runs HSE06 gave about two thirds of such defects a positive charge, so any level near that band may be wrong, and +1 may be stable. Whether a charge more negative than −1 is stable isn't known, since that turns on an energy that this method can't give.", "These numbers aren't settled, and are only for information. With the Fermi level at the valence-band top, the formation energy came out at 3.67 eV at a charge of −2 and 4.20 eV at −3. Counted from the valence-band top, the runs put the level (−1/−3) at 0.78 eV.", "At a charge of +1, where it isn't stable, the last carriers may be the band's own, which only so small a cell holds near the defect. Each charge's spin was chosen at a k-point that splits degenerate levels, and in PBEsol unless another came close there, so a higher one may be the true one. HSE06 may make the gap of a non-magnetic compound of Co far too wide, as it does pyrite's by over 1 eV, so levels may lie nearer one edge or both than is given. The edges' error also passes into the formation energies of charged states, and of those with a shallow or localised carrier.", "The remaining notes are on the crystal's structure and ground state.", "At its size, the gap in r²SCAN is typically 20 to 40% too narrow, by our tests, and can be under half the real one."]}, "run_times": {"this_property": ["Our DFT code, r²SCAN single point (32 atoms, 3×3×3 k-mesh): 19 s on 4 vCPUs (Intel Xeon 6975P-C).", "Our DFT code, HSE06 single point with band energies (32 atoms, 32 k-points, bands at 1 k-point): 2.2 min on 32 vCPUs (AMD EPYC).", "Our DFT code, HSE06 single point (32 atoms, 32 k-points): 4.6 min on 16 vCPUs (AMD EPYC).", "Our DFT code, r²SCAN single point with band energies (32 atoms, 54 k-points, bands at 4 k-points): 10 s on 16 vCPUs (AMD EPYC).", "Our DFT code, r²SCAN DFPT Γ-point phonons, permittivity and Born charges with their ground state (32 atoms, 54 k-points, further k-points of its own for the field's response): 10 s on one H100 GPU.", "pydefect, finite-size charge corrections, 26 runs: 1 to 3 s each on 4 vCPUs, summing to 53 s.", "Its runs, timed or not, include those on the perfect crystal, and any on an element, but not those behind its hull of competing phases."]}}